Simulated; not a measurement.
{"formula": "IrPtSn2", "space_group": "Pmma", "property": "relaxed structure and formation energy", "method": {"name": "r²SCAN", "program": "our DFT code", "known_error": "On alloys and other crystals with few anions or none in our tests, it missed measured formation enthalpies by 0.05 eV per atom and volumes by 1.5% on average. Its competing phases and elements may have used any of our builds. Put on one zero, their energies agreed within 0.13 meV per atom in nine of ten, but about one magnetic run in fifty ended in another state."}, "notes": ["The values with spin–orbit coupling rest on a further run, with no atom moved. All the others leave it out. In our tests on six compounds, our DFT code and VASP differed by 0.01 eV per atom on average in the coupling's effect on the formation energy.", "The hull is built from a list of measured and predicted phases of these elements, in the same method. Most of those were relaxed by a learned potential and then loosely by DFT, which in a few left the potential's cell as it was.", "In our tests the cohesive energies of 22 transition metals missed by 0.4 eV per atom on average, and a compound carries its elements' errors in proportion.", "The states at the Fermi level are averaged over about 0.1 eV.", "A label such as Sn1 counts that element's sites, in the structure's order.", "The formation energy is relative to fcc Ir, fcc Pt and grey Sn.", "r²SCAN puts grey tin, the reference for Sn, about 0.1 eV per atom too far below white tin, the metal (against the real difference in Mehl et al., arXiv:2010.07168). So a metal's formation energy can be about 0.1 eV too high for each Sn atom, as our fit to measured intermetallics also finds, with a wide scatter. That changes its energy above the hull only where elemental Sn is a competing phase."], "values": {"formation_energy_eV_per_atom": -0.44, "energy_above_hull_meV_per_atom": 7, "cohesive_energy_eV_per_atom": 5.27, "band_gap_eV": 0.0, "states_at_fermi_level_per_eV_per_atom": 0.37, "unenhanced_sommerfeld_coefficient_mJ_per_K2_per_mol_of_atoms": 0.86, "density_g_per_cm3": 13.05, "volume_Å3_per_atom": 19.87, "magnetic_order": "none", "formation_energy_with_spin_orbit_eV_per_atom": -0.409, "band_gap_with_spin_orbit_eV": 0.0, "states_at_fermi_level_with_spin_orbit_per_eV_per_atom": 0.39, "dimensions_of_bonding": 3, "is_polar": false, "nearest_neighbours_Å": {"Ir–Sn": 2.68, "Pt–Sn": 2.75}, "neighbours": {"Ir": "6 Sn (2 at 2.68 and 4 at 2.70 Å) and 2 Ir at 2.78 Å", "Pt": "6 Sn (4 at 2.75 and 2 at 2.78 Å) and 2 Pt at 2.78 Å", "Sn1": "2 Ir at 2.68 Å and 4 Pt at 2.75 Å", "Sn2": "4 Ir at 2.70 Å and 2 Pt at 2.78 Å"}, "shortest_distances_of_other_pairs_Å": {"Sn–Sn": 3.57}, "lowest_mixture_of_other_formulas": [{"formula": "IrPt3Sn4", "space_group": "P2/m", "share_of_atoms": 0.667, "formation_energy_eV_per_atom": -0.529, "structure_is_by_analogy": true}, {"formula": "IrSn", "space_group": "P6_3/mmc", "share_of_atoms": 0.333, "formation_energy_eV_per_atom": -0.253, "structure_is_from": "the Materials Project"}], "energy_above_that_mixture_meV_per_atom": -3}, "structure": {"cell": {"a": 5.554, "b": 4.063, "c": 7.045}, "sites": [["Ir", "2a", 0, 0, 0], ["Pt", "2d", 0, 0.5, 0.5], ["Sn", "2e", 0.25, 0, 0.3259], ["Sn", "2f", 0.25, 0.5, 0.8413]], "relaxed_in": "r²SCAN", "before_relaxation": {"source": "a guess, made by putting other elements into a known structure and scaling its cell", "space_group": "Pmc2_1", "cell": {"a": 3.989, "b": 6.44, "c": 6.092}, "sites": [["Pt", "2a", 0, 0.0564, 0], ["Ir", "2b", 0.5, 0.4376, 0.013], ["Sn", "2a", 0, 0.3217, 0.3304], ["Sn", "2b", 0.5, 0.1531, 0.6821]]}}, "notes_on_the_results": {"notes": ["DFT reaches this structure both by itself and after a learned potential has taken the relaxation's first steps. No distortion of lower symmetry was looked for, except any that an order of spins or orbitals brings, so the crystal may be unstable against one.", "The crystal's relaxation began in space group Pmc2_1 with 8 atoms in the primitive cell, and ended within 0.03 Å of the higher symmetry of space group Pmma.", "The crystal lies 7 meV per atom above another structure of this formula, one from OQMD in space group P-3m1. That structure has a formation energy of −0.447 eV per atom and 19.8 Å³ per atom, and is listed with 4 atoms in its primitive cell. On its own mesh of k-points, that structure's gap is zero in r²SCAN.", "No lower state came from starting with parallel or opposed spins."]}, "run_times": {"relaxation_and_ground_state": ["The learned potential PET-MAD, first guess at the structure, which DFT may not use (8 atoms): 14 s on 4 vCPUs (Intel Xeon).", "Our DFT code, r²SCAN single point, 10 runs (8 atoms): from 17 s (240 k-points, light settings) to 45 s (200 k-points, spin-polarised, light settings) on 4 vCPUs (Intel Xeon), summing to 4.3 min.", "Our DFT code, r²SCAN single point, 4 runs (16 atoms, spin-polarised, light settings): from 10 s (100 k-points) to 13 s (5×5×5 k-mesh) on 16 vCPUs (AMD EPYC), summing to 44 s.", "Our DFT code, r²SCAN relaxation, 3 runs (8 atoms): from 8 s (240 k-points, 6 steps) to 18 s (240 k-points, 4 steps) on 16 vCPUs, summing to 41 s.", "Our DFT code, r²SCAN relaxation, 2 runs (8 atoms, 90 k-points): 19 s (2 steps) and 43 s (8 steps) on 4 vCPUs (Intel Xeon).", "Our DFT code, r²SCAN single point with band energies (8 atoms, 280 k-points, bands at 230 k-points): 6 s on 16 vCPUs (AMD EPYC).", "Our DFT code, r²SCAN single point with density of states (8 atoms, 120 k-points, 960-point k-mesh for the density of states): 42 s on 4 vCPUs (Intel Xeon).", "Our DFT code, r²SCAN+SOC single point with density of states (8 atoms, 120 k-points, 960-point k-mesh for the density of states): 23 s on 16 vCPUs (AMD EPYC).", "Together these used 55 vCPU-minutes."]}}